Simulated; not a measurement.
{"formula": "KInP2S7", "space_group": "C2", "property": "core-level binding energy in X-ray photoemission", "of": {"line": "S 2p3/2"}, "method": {"name": "HSE06 without the valence electrons' spin–orbit coupling, with a core electron taken out of one atom in a supercell of 33 atoms, and the valence electrons relaxed (ΔSCF)", "program": "dft", "known_error": "In our tests without moments, this calculation in HSE06 missed 25 measured lines of B to Ti by 0.45 eV on average, mostly on the low side."}, "notes": ["The hole leaves the supercell charged. The DFT code adds 0.49 eV for its periodic images, with the electrons' permittivity of 3.8 to 5.0 that it gives in r²SCAN.", "Counted from the valence band's top, an energy tells as much of that top as of the atom's charge, and a spectrum that is counted from the Fermi level would lie higher.", "The sites of S are numbered as the structure lists them, and a value without a site is the mean over its atoms.", "The energies are the calculation's own, with no measured line to set their scale. In the supercell, the DFT code's search for a lower state of the electrons was off. Satellites, vibrations and surfaces are left out.", "The remaining notes are on the crystal's structure and ground state.", "The gap in r²SCAN is typically 20 to 30% too narrow, by our tests."], "structure": {"cell": {"a": 8.796, "b": 10.097, "c": 6.415, "beta": 98.08}, "sites": [["K", "2a", 0, 0, 0], ["In", "2b", 0, 0.5846, 0.5], ["P", "4c", 0.2003, 0.2471, 0.586], ["S", "2b", 0, 0.1257, 0.5], ["S", "4c", 0.1493, 0.4095, 0.748], ["S", "4c", 0.1726, 0.6248, 0.2072], ["S", "4c", 0.197, 0.772, 0.6721]], "relaxed_in": "r²SCAN", "starting_structure": "a measured one from the Crystallography Open Database"}, "values": {"binding_energy_from_the_valence_band_top_eV": 160.45, "binding_energy_from_the_valence_band_top_by_site_eV": {"S1": 161.09, "S2": 160.44, "S3": 160.36, "S4": 160.22}, "counted_from": "the valence band's top"}, "ground_state": {"method": "r²SCAN", "program": "dft", "energy_above_hull_meV_per_atom": 0, "magnetic_order": "none"}, "notes_on_the_results": {"notes": ["The same calculation in plain r²SCAN gives a mean of 162.92 eV. Part of that difference is the core's own, and alike in all of the element's crystals."]}, "run_times": {"this_property": ["HSE06 single point (11 atoms, 18 k-points): 11 s on 16 vCPUs (AMD EPYC).", "r²SCAN DFPT permittivity and Born charges with their ground state (11 atoms, 75 k-points, further k-points of its own for the field's response): 19 s on 16 vCPUs (AMD EPYC).", "pydefect, image-charge correction: 2 s on 4 vCPUs (AMD EPYC).", "HSE06 ΔSCF core-level binding energy from a ground state and a spin-polarised core-hole run, 4 runs (33 atoms, 6 k-points): 11 to 12 min each on 16 vCPUs (AMD EPYC), summing to 45 min.", "r²SCAN single point (11 atoms, 18 k-points): 6 s on 4 vCPUs (AMD EPYC).", "r²SCAN ΔSCF core-level binding energy from a ground state and a spin-polarised core-hole run, 4 runs (33 atoms, 6 k-points): 29 to 45 s each on 16 vCPUs (AMD EPYC), summing to 2.3 min.", "Together these used 13 vCPU-hours."]}}